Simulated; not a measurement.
{"formula": "Bi7Ta3O18", "space_group": "P1", "property": "point defect", "of": {"defect": "N on O's site", "site": ["O", "1a", 0.1179, 0.505, 0.434]}, "method": {"name": "HSE06 supercell at one k-point, with the atoms held where r²SCAN left them after a search in PBEsol, and corrected for its size", "program": "VASP 6.6.1, with our DFT code for the band gap and the permittivities, and pydefect 0.10.1 for the correction", "known_error": "Only two deep acceptors' levels were checked, which were 0.06 and 0.13 eV deeper than measured."}, "notes": ["Only the nearest neighbours are listed, so longer bonds may be left out.", "In such a compound of Bi and Ta, HSE06's gap may be too wide as well as too narrow, and the levels' depths err with it.", "The remaining notes are on the crystal's structure and ground state.", "With spin–orbit coupling a gap in r²SCAN is usually too narrow, so it needn't be nearer the real one than the gap without."], "caution": "The crystal's structure or ground state is in some doubt; see the notes after the results.", "structure": {"cell": {"a": 6.655, "b": 7.613, "c": 16.687, "alpha": 103.15, "beta": 94.23, "gamma": 90.06}, "sites": [["Bi", "1a", 0, 0, 0], ["Bi", "1a", 0.0025, 0.4811, 0.9764], ["Bi", "1a", 0.132, 0.0336, 0.5845], ["Bi", "1a", 0.1297, 0.5413, 0.6197], ["Bi", "1a", 0.2998, 0.9045, 0.7992], ["Bi", "1a", 0.3573, 0.3889, 0.7959], ["Bi", "1a", 0.4681, 0.7556, 0.016], ["Bi", "1a", 0.4751, 0.2534, 0.0173], ["Bi", "1a", 0.6162, 0.8046, 0.616], ["Bi", "1a", 0.6292, 0.2927, 0.5884], ["Bi", "1a", 0.669, 0.0984, 0.2009], ["Bi", "1a", 0.7206, 0.5939, 0.1897], ["Bi", "1a", 0.9013, 0.7033, 0.4116], ["Bi", "1a", 0.9587, 0.2159, 0.4048], ["Ta", "1a", 0.1915, 0.8427, 0.188], ["Ta", "1a", 0.1952, 0.341, 0.1902], ["Ta", "1a", 0.418, 0.4611, 0.4167], ["Ta", "1a", 0.4237, 0.9566, 0.4119], ["Ta", "1a", 0.828, 0.6462, 0.7936], ["Ta", "1a", 0.8334, 0.1417, 0.7908], ["O", "1a", 0.1228, 0.579, 0.7598], ["O", "1a", 0.1276, 0.1781, 0.7781], ["O", "1a", 0.1179, 0.505, 0.434], ["O", "1a", 0.1239, 0.9272, 0.4443], ["O", "1a", 0.1348, 0.5978, 0.2007], ["O", "1a", 0.1625, 0.3143, 0.0606], ["O", "1a", 0.1655, 0.739, 0.0616], ["O", "1a", 0.2421, 0.0777, 0.1605], ["O", "1a", 0.2882, 0.8222, 0.6656], ["O", "1a", 0.303, 0.9275, 0.2993], ["O", "1a", 0.3086, 0.9812, 0.9652], ["O", "1a", 0.3179, 0.3677, 0.2978], ["O", "1a", 0.316, 0.4717, 0.9347], ["O", "1a", 0.333, 0.3243, 0.6473], ["O", "1a", 0.3575, 0.2192, 0.4375], ["O", "1a", 0.4568, 0.9779, 0.5372], ["O", "1a", 0.4601, 0.563, 0.5369], ["O", "1a", 0.4711, 0.6983, 0.3952], ["O", "1a", 0.4912, 0.3664, 0.156], ["O", "1a", 0.4913, 0.7872, 0.1577], ["O", "1a", 0.5472, 0.1005, 0.8026], ["O", "1a", 0.553, 0.7032, 0.8035], ["O", "1a", 0.6449, 0.0378, 0.0725], ["O", "1a", 0.6947, 0.0068, 0.4012], ["O", "1a", 0.6992, 0.4034, 0.4058], ["O", "1a", 0.7378, 0.5294, 0.0644], ["O", "1a", 0.7766, 0.5397, 0.6687], ["O", "1a", 0.7744, 0.1382, 0.6723], ["O", "1a", 0.798, 0.41, 0.8208], ["O", "1a", 0.8812, 0.7813, 0.5385], ["O", "1a", 0.8872, 0.8817, 0.764], ["O", "1a", 0.9038, 0.1604, 0.912], ["O", "1a", 0.9113, 0.8939, 0.197], ["O", "1a", 0.9153, 0.2987, 0.2016], ["O", "1a", 0.9311, 0.7474, 0.9066], ["O", "1a", 0.9693, 0.2572, 0.533]], "relaxed_in": "r²SCAN", "starting_structure": "a measured one from the Crystallography Open Database"}, "values": {"host_band_gap_eV": 3.66, "stable_charges": [1, -1], "transition_levels": [{"charges": "+1/-1", "above_valence_band_eV": 0.93, "below_conduction_band_eV": 2.73}]}, "ground_state": {"method": "r²SCAN", "program": "our DFT code", "energy_above_hull_meV_per_atom": 3, "magnetic_order": "none"}, "notes_on_the_results": {"notes": ["Charges from +1 to −1 were calculated, in a supercell of 112 atoms whose images lie 10.1 Å apart. There, at one mean-value k-point, away from Γ, VASP relaxed nine defect structures with PBEsol, and then, with r²SCAN, the best at each charge that the defect held. A relaxation stops, often at its first step in the second functional, once it is predicted to gain under 4 meV more in the first or 8 meV in the second, and that gain is counted. One that runs out of steps may have up to 50 meV left. The size correction (after Kumagai and Oba) uses a static permittivity of 36 to 100 by axis. Of three sites it is on the one that is lowest at a charge of −1, by 0.00 and 0.13 eV in PBEsol. Its other charges were started only there, and on another site its levels may differ. Of the 36 sites that O has, only three were calculated.", "VASP then ran HSE06 on four of the defect's structures and on the perfect cell, with the atoms held. Those are the states that were stable in r²SCAN or might become so, and the hybrid hasn't tested any other charge. The valence-band top is the perfect cell's highest level, moved by r²SCAN's step from its k-point to the true top, and the gap of 3.7 eV is HSE06's by our DFT code. These values leave out spin–orbit coupling, which narrows the ground state's gap by 0.33 eV.", "As the Fermi level rises through the gap, the defect's charge goes from +1 to −1. (+1/−1) lies 0.93 eV above the valence-band top and 2.73 eV below the conduction-band bottom. It takes more than one electron at once (negative U), and there the charge 0 lies 0.29 eV higher.", "Counting from the valence-band top, the study from r²SCAN's energies, in the same gap, has (+1/−1) at 1.03 eV.", "At a charge of −1, it has 1 Ta at 2.09 Å and 3 Bi at 2.18 to 2.33 Å, where O had 1 Ta at 2.06 Å and 2 Bi at 2.16 to 2.37 Å. At a charge of +1, it has 3 Bi at 2.19 to 2.45 Å and 1 Ta at 2.24 Å, where O had 1 Ta at 2.06 Å and 2 Bi at 2.16 to 2.37 Å, and lies 0.4 Å off the site.", "The remaining notes are on the crystal's structure and ground state.", "The ground state's band edges weren't searched for again with spin–orbit coupling, so its gap with that may be too wide.", "Without spin–orbit coupling, a wide gap in r²SCAN of an oxide of Bi is typically within about 10% of the measured edge of absorption."]}, "run_times": {"this_property": ["Our DFT code, r²SCAN single point (56 atoms, 12 k-points): 28 s on 16 vCPUs (AMD EPYC).", "Our DFT code, HSE06 single point with band energies (56 atoms, 9 k-points, bands at 3 k-points): 6.4 min on 32 vCPUs (AMD EPYC).", "Our DFT code, r²SCAN single point with band energies (56 atoms, 32 k-points, bands at 4 k-points): 45 s on 16 vCPUs (AMD EPYC).", "Our DFT code, r²SCAN DFPT Γ-point phonons, permittivity and Born charges with their ground state (56 atoms, 12 k-points, further k-points of its own for the field's response): 12 min on 16 vCPUs (AMD EPYC).", "pydefect, finite-size charge corrections, 18 runs: 2 to 7 s each on 4 vCPUs, summing to 67 s.", "Its runs, timed or not, include those on the perfect crystal, and the semilocal search for the defect's structures."]}}